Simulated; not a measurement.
{"formula": "CuNpSe2", "space_group": "P2_1/c", "property": "magnetic ordering temperature, exchange couplings and magnons", "method": {"name": "r²SCAN fit to collinear orders' energies, with a classical Monte Carlo", "program": "The DFT code and UppASD 6.0.2", "known_error": "Our tests had too few crystals with such spins to give its error."}, "notes": ["The couplings are from the energies of collinear orders, with the relaxed crystal held. 26 runs were made, in cells of up to 32 atoms. The k-meshes have 30 to 60 points.", "The Curie–Weiss temperature is much rougher than an ordering temperature, and can have the wrong sign where couplings compete.", "With the same couplings, quantum spins S would have mean-field and Curie–Weiss temperatures (S + 1)/S times as large as these classical ones.", "The remaining notes are on the crystal's structure and ground state.", "A partly filled 5f shell has several states in r²SCAN, and a calculation can end in one that is up to 0.1 eV per atom above the lowest, with another gap and another ranking of the magnetic orders.", "The ground state's moments on neptunium are the spins alone, without the orbital moments that spin–orbit coupling brings. The real moments on neptunium, and their order, may be quite different, or they may vanish.", "r²SCAN puts the filled 5f levels of neptunium too high and the empty ones too low, so the real gap may be much wider than r²SCAN's.", "With spin–orbit coupling a gap in r²SCAN is usually too narrow, so it needn't be nearer the real one than the gap without.", "r²SCAN can choose the wrong magnetic order, or give one to a crystal that really has none."], "caution": "Some of these results are doubtful; see the notes after them.", "values": {"curie_temperature_K": null}, "structure": {"cell": {"a": 6.723, "b": 7.452, "c": 7.168, "beta": 97.39}, "sites": [["Cu", "4e", 0.0712, 0.1556, 0.0474], ["Np", "4e", 0.3065, 0.5508, 0.1942], ["Se", "4e", 0.0935, 0.6139, 0.7812], ["Se", "4e", 0.4169, 0.2229, 1.0016]], "relaxed_in": "r²SCAN", "starting_structure": "a measured one from the Crystallography Open Database"}, "ground_state": {"method": "r²SCAN", "program": "dft", "energy_above_hull_meV_per_atom": 0, "magnetic_order": "ferromagnetic"}, "notes_on_the_results": {"notes": ["Because of the f moments of Np, none of the figures below is given as a value.", "They are fitted to E = −Σ J e·e over pairs of unit vectors, so a positive J favours parallel spins. There are 16 couplings, out to 8.2 Å, which take in those of longer bonds. Of the couplings, 3 are too small to tell from none, and taken as none. The fit misses the energies by 0.11 meV per spin, where those energies span 9.1 meV per spin. So large a misfit could hide weak couplings that matter, so the results are rough. The spins are Np 4.0 μB, by the orders' net moments. Spin–orbit coupling is left out, and the functional describes the f moments of Np badly, so what follows may be far from the truth.", "The chief couplings in meV, each with the first atom's number of such neighbours: Np–Np +2.06 (1 at 4.12 Å), +2.07 (2 at 4.56 Å), +0.83 (2 at 4.65 Å), +0.41 (1 at 4.73 Å), +1.27 (2 at 5.69 Å), −0.19 (2 at 5.74 Å), −0.23 (1 at 6.44 Å), +0.10 (2 at 6.72 Å), +0.25 (2 at 7.17 Å), +0.20 (2 at 7.79 Å), −0.32 (1 at 7.82 Å), +0.10 (2 at 8.04 Å), +0.08 (2 at 8.09 Å).", "All of one atom's couplings add up to: Np +11.4 meV.", "In the model this order is stable against every small turn, so no spiral, canting or other order lies lower.", "In a classical Monte Carlo (UppASD) it orders at 33 K, against 44 K in mean field. The Curie–Weiss temperature is +44 K for these classical spins.", "Magnons, by UppASD's linear spin-wave theory without anisotropy: their band is 9.3 meV wide, and the stiffness D of ħω = Dq² is 23 meV Å², the geometric mean of three principal values that run from 19 to 29. That is an exchange stiffness A of 0.42 pJ/m.", "The remaining notes are on the crystal's structure and ground state.", "The ground state's band edges weren't searched for again with spin–orbit coupling, so its gap with that may be too wide."]}, "run_times": {"this_property": ["r²SCAN single point, 15 runs (spin-polarised): from 5.2 min (16 atoms, 60 k-points) to 55 min (32 atoms, 32 k-points) on 16 vCPUs (AMD EPYC), summing to 6.7 h.", "r²SCAN single point, 11 runs (32 atoms, spin-polarised): from 9.8 min to 22 min (both of those: 32 k-points) on 32 vCPUs, summing to 2.9 h.", "r²SCAN single point, with its SCF unconverged, 6 runs (32 atoms, spin-polarised): from 6.5 min (36 k-points) to 10 min (32 k-points) on 16 vCPUs (AMD EPYC), summing to 50 min.", "UppASD, classical Heisenberg Monte Carlo temperature scan with the model's ground state and spin waves (4 spins and 44 couplings per cell, supercells of some thousands of spins): 27 s on 16 vCPUs (AMD EPYC).", "Together these used 213 vCPU-hours."]}}